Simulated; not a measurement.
{"formula": "Sr2InReO6", "space_group": "P2_1/c", "property": "effective masses", "method": {"name": "r²SCAN without spin–orbit coupling or phonons, as the bare bands' conductivity masses, averaged over each edge's carriers at 300 K", "program": "The DFT code and BoltzTraP2 26.3.1", "known_error": "We have no test on magnets or on bands as narrow as its holes', whose masses depend strongly on the functional, and whose real carriers often hop as small polarons."}, "notes": ["A carrier's mass is the harmonic mean over directions.", "The distance to the next band is the least at one k-point, among the states within 0.1 eV of the edge.", "A density-of-states mass is that of one band with both spins which would hold as many carriers.", "Spin–orbit coupling on its heavy atoms can change the masses markedly.", "The moments are held in their order, which a real crystal may have lost at 300 K. Another order, even of nearly the same energy, can halve or double a heavy mass.", "Coordinates of k are in the reciprocal axes of the conventional cell.", "The remaining notes are on the crystal's structure and ground state.", "The magnetic orders were compared without spin–orbit coupling, which is strong on Re, and can change which is lowest.", "r²SCAN can choose the wrong magnetic order, or give one to a crystal that really has none."], "caution": "Some of these results are doubtful; see the notes after them.", "structure": {"cell": {"a": 5.714, "b": 5.737, "c": 9.912, "beta": 125.65}, "sites": [["Sr", "4e", 0.2558, 0.0312, 0.7489], ["In", "2a", 0, 0, 0], ["Re", "2d", 0.5, 0, 0.5], ["O", "4e", 0.1964, 0.0126, 0.2628], ["O", "4e", 0.259, 0.7074, 0.0382], ["O", "4e", 0.335, 0.2273, 0.0331]], "relaxed_in": "r²SCAN", "starting_structure": "a calculated one from the Open Quantum Materials Database"}, "values": {"electron_mass_mₑ": 2.6, "electron_masses_by_direction_mₑ": {"at 22° from the normal to the bc plane": 1.4, "along b": 3.8, "at 3° from [10−1]": 4.8}, "electron_density_of_states_mass_mₑ": 1.8, "effective_density_of_conduction_states_at_300_K_per_cm3": 5.8e+19, "conduction_bottom_at": "zone-boundary point k = (0.5, 0, −1)", "distance_to_the_next_conduction_band_of_its_spin_eV": 0.13, "distance_to_the_conduction_bottom_of_the_other_spin_eV": 0.8, "hole_mass_mₑ": 3.0, "hole_masses_by_direction_mₑ": {"along b": 2.5, "at 16° from the normal to the ab plane": 3.1, "at 16° from a": 3.6}, "hole_density_of_states_mass_mₑ": 2.6, "effective_density_of_valence_states_at_300_K_per_cm3": 1.1e+20, "valence_top_at": "near k = (0.5, 0.45, −1)", "distance_to_the_next_valence_band_of_its_spin_eV": 0.0, "distance_to_the_valence_top_of_the_other_spin_eV": 2.58}, "ground_state": {"method": "r²SCAN", "program": "dft", "energy_above_hull_meV_per_atom": 37, "magnetic_order": "ferromagnetic"}, "notes_on_the_results": {"notes": ["The gap of these bands, 0.10 eV, is well under HSE06's, 1.31, but HSE06 can overstate the gaps of such compounds, so either may be the nearer.", "The real crystal may be a metal, without these band edges.", "The remaining notes are on the crystal's structure and ground state.", "Without a U, the gap in r²SCAN of a compound with moments on an open d shell can be several times too narrow."]}, "run_times": {"this_property": ["r²SCAN single point with band energies, 6 runs (20 atoms, 192 k-points, spin-polarised): from 27 s (bands at 1 k-point) to 81 s (bands at 290 k-points) on 16 vCPUs (AMD EPYC), summing to 5.5 min.", "BoltzTraP2, band interpolation and Boltzmann transport (20 atoms, 6 bands, 574 irreducible k-points): 6 s on 4 vCPUs (AMD EPYC).", "Together these used 88 vCPU-minutes."]}}